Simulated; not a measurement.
{"formula": "Rb2LiGaBi2", "space_group": "Ibam", "property": "Bader charges", "method": {"name": "r²SCAN+rVV10, with Bader's analysis of the density", "program": "our DFT code", "known_error": "In our tests on over 100 crystals, our DFT code's and VASP's mean charges of an element differed by 0.01 e in the median, and by about 0.3 e at most, in perchlorates, where our DFT code's match a calculation with all the electrons."}, "notes": ["A Bader charge is not an oxidation state: in a salt it's usually smaller, and in an alloy it also counts how the atoms share the space.", "Our own script averages the atoms' charges, and gives any maximum of the density on a bond between two like atoms of a non-metal or metalloid to those atoms.", "The values leave out spin–orbit coupling.", "The remaining notes are on the crystal's structure and ground state.", "The ground state's two gaps alone don't show whether spin–orbit coupling has inverted the bands.", "Without spin–orbit coupling, the gap in r²SCAN+rVV10 of a compound of Pb, Bi or Po can be far wider than the real one, as it is in PbTe and Bi₂Te₃.", "With spin–orbit coupling a gap in r²SCAN+rVV10 is usually too narrow, unless the bands are inverted, so it needn't be nearer the real one than the gap without."], "values": {"mean_charges_e": {"Rb": 0.71, "Li": 0.87, "Ga": 0.21, "Bi": -1.25}, "mean_basin_volumes_Å3": {"Rb": 32.0, "Li": 4.5, "Ga": 21.4, "Bi": 56.0}}, "structure": {"cell": {"a": 6.976, "b": 16.462, "c": 7.031}, "sites": [["Rb", "8j", 0.238, 0.1676, 0], ["Li", "4a", 0, 0, 0.25], ["Ga", "4b", 0.5, 0, 0.25], ["Bi", "8j", 0.2281, 0.4065, 0]], "relaxed_in": "r²SCAN+rVV10", "starting_structure": "a calculated one from the Alexandria database"}, "ground_state": {"method": "r²SCAN+rVV10", "program": "our DFT code", "energy_above_hull_meV_per_atom": 0, "magnetic_order": "none"}, "run_times": {"this_property": ["Our DFT code, r²SCAN+rVV10 single point with Bader charges (12 atoms, 120 k-points): 77 s on 4 vCPUs (Intel Xeon)."]}}